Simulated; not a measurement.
{"formula": "C14H26CdN2O12", "space_group": "P-1", "property": "Seebeck coefficient against doping and temperature", "of": {"carriers": "electrons"}, "method": {"name": "Boltzmann equation at a constant relaxation time, on r²SCAN's bands with spin–orbit coupling and without rVV10", "program": "The DFT code and BoltzTraP2 26.3.1", "known_error": "In our only tests with gaps over 1 eV in r²SCAN, on three oxides and TiCoSb, whose gaps reach 2.2 eV, it fell short of all 14 measured coefficients, typically by a third. Our checks add no k-points between the lines that a note describes, so a value can occasionally be off by several times what they show, above all where many bands cross near an edge, as in a supercell."}, "notes": ["Each mass is that of one parabolic band with as many electrons and the same conductivity or Seebeck coefficient.", "While one sign of carrier conducts, the coefficient depends on how the relaxation time changes with energy, and not on its length. The second set of values has scattering in proportion to the density of states, which in doped crystals missed measurements by more, nearly always falling short, and sometimes had the wrong sign.", "The highest power factor is sought among the dopings of 10¹⁷ to 10²¹ per cm³ that give the coefficient the carriers' own sign, and leave the Fermi level within 0.5 eV of the gap.", "Doping only moves the Fermi level in the static crystal's bands, which is crude at 10²¹ per cm³. Phonon drag and polarons are left out, and whether the crystal can be so doped or so heated isn't calculated.", "The remaining notes are on the crystal's structure and ground state.", "The gap in r²SCAN+rVV10 is typically 20 to 30% too narrow, by our tests."], "caution": "Some of these results are doubtful; see the notes after them.", "values": {"net_doping_per_cm3": [1e+18, 1e+19, 1e+20, 1e+21], "seebeck_coefficient_microvolt_per_K": {"300 K": [-698, -500, -301, -95], "600 K": [-723, -525, -325, -111], "900 K": [-727, -529, -329, -112]}, "seebeck_coefficient_with_scattering_by_density_of_states_microvolt_per_K": {"300 K": [-721, -523, -325, -122], "600 K": [-742, -543, -343, -126], "900 K": [-739, -541, -341, -121]}, "seebeck_coefficient_by_axis_microvolt_per_K": {"best conducting": {"300 K": [-707, -508, -309, -100], "600 K": [-727, -529, -329, -113], "900 K": [-729, -530, -330, -112]}, "second": {"300 K": [-643, -445, -244, -36], "600 K": [-684, -486, -286, -83], "900 K": [-704, -506, -306, -98]}, "third": {"300 K": [-694, -496, -299, -110], "600 K": [-745, -546, -348, -143], "900 K": [-753, -555, -355, -143]}}, "conductivity_over_relaxation_time_1e18_per_ohm_m_s": {"300 K": [0.0049, 0.049, 0.48, 4.3], "600 K": [0.004, 0.04, 0.4, 3.5], "900 K": [0.0033, 0.033, 0.33, 2.8]}, "conductivity_over_relaxation_time_by_axis_1e18_per_ohm_m_s": {"best conducting": {"300 K": [0.013, 0.12, 1.2, 12], "600 K": [0.011, 0.11, 1.1, 9.8], "900 K": [0.0091, 0.091, 0.9, 7.8]}, "second": {"300 K": [0.002, 0.02, 0.19, 0.99], "600 K": [0.0011, 0.011, 0.11, 0.73], "900 K": [0.00079, 0.0079, 0.077, 0.58]}, "third": {"300 K": [9.5e-05, 0.00094, 0.0092, 0.08], "600 K": [8.5e-05, 0.00085, 0.0084, 0.081], "900 K": [7.9e-05, 0.00079, 0.0078, 0.074]}}, "fermi_level_above_the_conduction_band_bottom_eV": {"300 K": [-0.16, -0.1, -0.04, 0.04], "600 K": [-0.36, -0.24, -0.12, 0.03], "900 K": [-0.56, -0.38, -0.2, 0.01]}, "conductivity_mass_in_electron_masses": {"300 K": [5.8, 5.8, 5.9, 6.6], "600 K": [7.0, 7.0, 7.1, 8.0], "900 K": [8.5, 8.5, 8.6, 10]}, "seebeck_mass_in_electron_masses": {"300 K": [4.9, 4.9, 4.8, 3.4], "600 K": [3.0, 3.0, 2.9, 2.0], "900 K": [2.0, 2.0, 2.0, 1.4]}, "highest_power_factor_over_relaxation_time_1e10_W_per_m_K2_s": {"300 K": 5.9, "600 K": 6.2, "900 K": 5.2}, "doping_at_that_power_factor_per_cm3": {"300 K": 4e+20, "600 K": 4e+20, "900 K": 4e+20}, "seebeck_coefficient_at_that_power_factor_microvolt_per_K": {"300 K": -186, "600 K": -194, "900 K": -200}, "gap_of_these_bands_eV": 3.14}, "structure": {"cell": {"a": 6.856, "b": 7.74, "c": 9.915, "alpha": 80.62, "beta": 88.59, "gamma": 70.16}, "sites": [["N", "2i", 0.0588, 0.7924, 0.2007], ["H", "2i", 0.0583, -0.0117, 0.6923], ["H", "2i", 0.1048, 0.1795, 0.4808], ["H", "2i", 0.126, 0.3444, 0.3107], ["H", "2i", 0.1621, 0.5574, 0.1089], ["H", "2i", 0.2603, 0.1033, 0.1694], ["H", "2i", 0.2459, 0.2107, 0.0185], ["H", "2i", 0.3312, 0.7671, 0.8591], ["H", "2i", 0.423, 0.8032, 0.9948], ["H", "2i", 0.3684, 0.3949, 0.8303], ["H", "2i", 0.4062, 0.9072, 0.4015], ["H", "2i", 0.4345, 0.1831, 0.8107], ["H", "2i", 0.4125, 0.3765, 0.602], ["H", "2i", 0.5109, 0.0476, 0.3361], ["Cd", "1a", 0, 0, 0], ["C", "2i", 0.011, 0.5611, 0.4371], ["C", "2i", 0.0151, 0.1378, 0.6863], ["C", "2i", 0.0416, 0.2469, 0.5674], ["C", "2i", 0.0852, 0.4902, 0.3177], ["C", "2i", 0.1068, 0.6094, 0.2031], ["C", "2i", 0.3923, 0.6554, 0.637], ["C", "2i", 0.4499, 0.4988, 0.5582], ["O", "2i", 0.1625, 0.1786, 0.0942], ["O", "2i", 0.3201, 0.8616, 0.9187], ["O", "2i", 0.3451, 0.6171, 0.76], ["O", "2i", 0.3956, 0.8125, 0.5808], ["O", "2i", 0.3886, 0.2671, 0.8782], ["O", "2i", 0.4326, 0.9704, 0.3123]], "relaxed_in": "r²SCAN+rVV10", "starting_structure": "a measured one from the Crystallography Open Database"}, "ground_state": {"method": "r²SCAN+rVV10", "program": "dft", "energy_above_hull_meV_per_atom": 116, "magnetic_order": "none"}, "notes_on_the_results": {"notes": ["The electrons are so heavy that they may hop rather than move in bands, which the calculation assumes.", "The bands have a gap of 3.14 eV, against a gap of 3.14 eV without spin–orbit coupling.", "Within 0.3 eV of their bottom, the conduction bands have minima at the zone-boundary point k = (0.5, 0, 0) (one valley). Here k is in the reciprocal axes of the conventional cell. Valleys with a barrier of under 15 meV between them count as one. Where two bands cross, the interpolation can make the crossing look like a valley.", "The sums count the calculated bands' states within 1.2 eV of the band edges, with BoltzTraP2's limit on the Fermi function's argument (fd._FD_XMAX) set to 60. For the second set, our script finds the mean squared velocity at each energy in bins of 0.005 meV, on up to eight randomly shifted k-meshes.", "BoltzTraP2 interpolated the bands from 182 k-points that symmetry leaves distinct, and misses further points near the edges by about 1 meV. The crystal's lattice planes lie up to 9.8 Å apart, so each k-point near a band edge was put on a line of 12 across the zone, at right angles to those planes. As a check, the sums were repeated with lines of half as many, and with a Fourier series that is smoother from one line to the next, each time with other random shifts. That changes the given tables of Seebeck coefficients and conductivities by 1% or less, with a coefficient's size taken as at least 86 μV/K and at most 500.", "The values without an axis are for grains of all orientations side by side. In so low a symmetry the axes are the conductivity's principal ones, which are found anew at each doping and temperature. It can conduct under 5% as well along the third as it does at best, so the coefficient there is of little use.", "The remaining notes are on the crystal's structure and ground state.", "Its volume ends 8% smaller than in the measured structure from which it began. The calculation leaves out thermal and zero-point expansion."]}, "run_times": {"this_property": ["r²SCAN single point, 2 runs (55 atoms): 9 s (24 k-points) and 29 s (90 k-points) on 16 vCPUs (AMD EPYC).", "r²SCAN single point with band energies, 2 runs (55 atoms, 24 k-points): 20 s (bands at 67 k-points) and 24 s (bands at 107 k-points) on 16 vCPUs (AMD EPYC).", "r²SCAN+SOC single point with band energies, 2 runs (55 atoms, 24 k-points): 70 s (bands at 40 k-points) and 77 s (bands at 46 k-points) on 16 vCPUs (Intel Xeon).", "r²SCAN+SOC single point with band energies (55 atoms, 24 k-points, bands at 142 k-points): 3.8 min on 16 vCPUs (Intel Xeon).", "BoltzTraP2, band interpolation and Boltzmann transport, 3 runs (55 atoms, 16 bands): from 11 s (92 irreducible k-points) to 12 s (182 irreducible k-points) on 4 vCPUs (AMD EPYC), summing to 34 s.", "BoltzTraP2, band interpolation and search for valleys (55 atoms, 16 bands, 46 irreducible k-points): 2 s on 4 vCPUs (AMD EPYC).", "Together these used 2.1 vCPU-hours."]}}